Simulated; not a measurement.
{"formula": "Na2IrO3", "space_group": "C2/m", "property": "relaxed structure and ground state", "method": {"name": "PBE0", "program": "dft", "in_general": "The crystal is relaxed with density functional theory in a plane-wave PAW code, using PBE0, a hybrid functional with a quarter of exact exchange, with spin. DFT starts from a learned potential's guess (PET-MAD or PET-OMat) where that lies near the starting structure, and from the starting structure too where the guess goes far. A few collinear magnetic orders are tried wherever a moment survives, and the relaxation keeps the starting symmetry unless such an order lowers it. All this is at 0 K, for perfectly ordered crystals, without zero-point energy, spin–orbit coupling, a Hubbard U or long-range dispersion forces. Here r²SCAN relaxes each crystal first and searches its magnetic orders. PBE0 then relaxes it again on a coarser k-mesh, and its energy is corrected to the usual mesh by the change that r²SCAN shows between the two. In HSE06, where we tested it, that leaves an error of about 2 meV per atom in an insulator, and up to 20 in a metal. Where both functionals give a crystal no moments and a gap of over 0.15 eV, and r²SCAN shows that the coarser mesh displaces its structure, that is corrected in the same way."}, "caution": "Some of these results are doubtful; see the notes after them.", "values": {"volume_Å3_per_atom": 11.24, "density_g_per_cm3": 7.04, "formation_energy_eV_per_atom": -1.244, "band_gap_eV": 1.84, "magnetic_order": "ferromagnetic", "net_spin_moment_μB_per_formula_unit": 1.0, "largest_atomic_spin_moment_μB": 0.49}, "structure": {"cell": {"a": 5.45, "b": 9.39, "c": 5.588, "beta": 109.32}, "sites": [["Na", "2a", 0, 0, 0], ["Na", "2d", 0, 0.5, 0.5], ["Na", "4g", 0, 0.3406, 0], ["Ir", "4h", 0, 0.1677, 0.5], ["O", "4i", 0.203, 0, 0.7052], ["O", "8j", 0.2483, 0.1848, 0.2963]], "relaxed_in": "PBE0", "starting_structure": "a calculated one from the Materials Project", "before_relaxation": {"space_group": "C2/m", "cell": {"a": 5.477, "b": 9.47, "c": 5.533, "beta": 109.67}, "sites": [["Na", "2a", 0, 0, 0], ["Na", "2d", 0, 0.5, 0.5], ["Na", "4g", 0, 0.3405, 0], ["Ir", "4h", 0, 0.1669, 0.5], ["O", "4i", 0.204, 0, 0.709], ["O", "8j", 0.2453, 0.1843, 0.2928]]}}, "notes_on_the_results": {"notes": ["Relaxed Na₂IrO₃: space group C2/m, 12 atoms in the primitive cell, 11.24 Å³ per atom, 7.04 g/cm³", "Neighbours: Na1 has 6 O (2 at 2.27 and 4 at 2.47 Å) [NaO₆ octahedron, angles 79 to 101°]. Na2 has 6 O at 2.27 Å [NaO₆ octahedron, angles 80 to 100°]. Na3 has 6 O (2 at 2.29, 2 at 2.41 and 2 at 2.49 Å) [NaO₆ octahedron, angles 77 to 103°]. Ir has 6 O (2 at 2.02 and 4 at 2.04 Å) [IrO₆ octahedron, angles 79 to 95°]. O1 has 2 Ir at 2.04 Å (101° apart) and 4 Na (2 at 2.27 and 2 at 2.41 Å). O2 has 2 Ir at 2.02 and 2.04 Å (101° apart) and 4 Na at 2.27 to 2.49 Å. The shortest Na–Na distance is 2.99 Å, Na–Ir 3.12 Å and Ir–Ir 3.13 Å.", "Formation energy: −1.244 eV per atom, from bcc Na (space group Im-3m), fcc Ir (space group Fm-3m) and O₂ molecules.", "Magnetism: ferromagnetic, with a net moment of 1.00 μB per formula unit (μ₀M = 0.173 T). The moments within atomic spheres, whose radii are about 0.4 of each atom's shortest bond and so grow with it, are Ir 0.49; O1 0.12 and 0.02; O2 0.12 and 0.03 μB. r²SCAN's lowest order has no gap, so the orders were also searched in r²SCAN with a U, and its best with opposed spins was then relaxed in PBE0 too. In PBE0 that lies 3.0 meV per Ir above parallel spins. r²SCAN favours opposed spins, so an order that wasn't run in PBE0 may lie lower than either. So that difference isn't given as the energy between orders. In r²SCAN itself, the best order with opposed spins lies 0.9 meV per Ir below parallel spins.", "This order strains the crystal by up to 0.4% and shifts atoms by up to 0.06 Å, which is averaged out in the structure above. Before that averaging, Ir has 6 O at 1.97 to 2.08 Å.", "PBE0 began from r²SCAN's result, and ran on a coarser k-mesh. r²SCAN makes this crystal a metal, unlike PBE0, so it can't correct the energy for that mesh, which may leave it off by a few meV per atom.", "r²SCAN had relaxed the crystal to 11.26 Å³ per atom.", "Band gap (PBE0): 1.84 eV on the run's own k-mesh. The search for edges between its points didn't find this state of the orbitals again, so the gap may be smaller."], "on_the_method": {"caveats": ["The search for edges between its points didn't find this state of the orbitals again, so the gap may be smaller."]}}, "run_times": {"this_calculation": ["r²SCAN single point, 10 runs (12 atoms): from 7 s (135 k-points, light settings) to 68 s (810 k-points, spin-polarised) on 4 vCPUs, summing to 3.8 min.", "r²SCAN single point, 21 runs (spin-polarised): from 5 s (24 atoms, 81 k-points, light settings) to 1.7 min (24 atoms, 360 k-points) on 16 vCPUs (AMD EPYC), summing to 5.6 min.", "r²SCAN relaxation (12 atoms, 288 k-points, spin-polarised, 6 steps): 4 s on one H100 GPU.", "r²SCAN+U single point, 15 runs: from 6 s (12 atoms, 100 k-points, light settings) to 24 s (12 atoms, 84 k-points, spin-polarised) on 4 vCPUs (AMD EPYC), summing to 3.0 min.", "r²SCAN+U single point, 14 runs (spin-polarised): from 5 s (24 atoms, 48 k-points, light settings) to 18 s (24 atoms, 144 k-points) on 16 vCPUs (AMD EPYC), summing to 2.3 min.", "r²SCAN+U search for the lowest filling of the orbitals, 2 runs (spin-polarised, light settings): 19 s (24 atoms, 12 k-points) and 2.1 min (12 atoms, 3×3×3 k-mesh) on 4 vCPUs (AMD EPYC).", "PBE0 single point, 3 runs (24 atoms, 72 k-points, spin-polarised): 75 s to 2.3 min each on 32 vCPUs, summing to 5.1 min.", "PBE0 single point, 2 runs (12 atoms, spin-polarised): 43 s (5×5×5 k-mesh) and 48 s (144 k-points) on 16 vCPUs (AMD EPYC).", "PBEsol+U single point, 23 runs (spin-polarised): from 4 s to 31 s (both of those: 12 atoms, 3×3×3 k-mesh) on 4 vCPUs, summing to 3.9 min.", "PBEsol+U search for the lowest filling of the orbitals, 5 runs (spin-polarised, light settings): from 26 s to 7.3 min (both of those: 12 atoms, 3×3×3 k-mesh) on 4 vCPUs, summing to 17 min.", "PBE0 single point, 3 runs (24 atoms, 72 k-points, spin-polarised): 6.2 to 21 min each on 32 vCPUs, summing to 33 min.", "PBE0 single point, 2 runs (12 atoms, spin-polarised): 2.6 min (5×5×5 k-mesh) and 3.3 min (144 k-points) on 16 vCPUs (AMD EPYC).", "PBEsol+U single point (24 atoms, 12 k-points, spin-polarised): 18 s on 4 vCPUs (AMD EPYC).", "PBEsol+U single point (24 atoms, 12 k-points, spin-polarised): 17 s on 16 vCPUs (AMD EPYC).", "PBE0 relaxation (24 atoms, 72 k-points, spin-polarised, 8 steps): 85 min on 32 vCPUs (AMD EPYC).", "PBE0 relaxation, 2 runs (24 atoms, 72 k-points, spin-polarised, 5 steps): 3.1 to 3.8 min each on 32 vCPUs.", "PBE0 relaxation (12 atoms, 144 k-points, spin-polarised, 5 steps): 2.8 min on 16 vCPUs (AMD EPYC).", "r²SCAN single point with band energies, 5 runs (12 atoms, 9×9×9 k-mesh, spin-polarised): from 16 s (bands at 25 k-points) to 26 s (bands at 868 k-points) on 16 vCPUs (AMD EPYC), summing to 1.8 min.", "PBE0 single point with band energies (12 atoms, 5×5×5 k-mesh, bands at 9 k-points, spin-polarised): 67 s on 16 vCPUs (AMD EPYC).", "PBE0 single point with band energies (12 atoms, 5×5×5 k-mesh, bands at 9 k-points, spin-polarised): 4.1 min on 16 vCPUs (AMD EPYC).", "Together these used 78 vCPU-hours and 4 s of an H100."]}}